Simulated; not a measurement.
{"formula": "C9H10AgNO3", "space_group": "P2_1", "property": "electric field gradients and quadrupole couplings", "method": {"name": "r²SCAN+rVV10", "program": "dft", "known_error": "In our tests on 74 crystals, 83 quadrupole couplings of various elements lay typically 10% from the measured ones, and within 25% four times in five, though small ones can be far off."}, "notes": ["The gradients are for atoms at rest. Vzz is the tensor's principal value of largest size. A coupling is the size of eQVzz/h, for the isotope's tabulated quadrupole moment Q (Stone, IAEA, INDC(NDS)-0833, 2021). A site's number counts its element's sites in the structure's order.", "Our tests had no ²H, and no ¹⁴N in a molecule. Where water or a CH₃, NH₃ or NH₄ group turns, a measured coupling is an average, and can be far smaller.", "The remaining notes are on the crystal's structure and ground state.", "r²SCAN+rVV10 puts Cu's and Ag's filled d levels too high, so such a compound's gap is typically 0.6 to 1.1 eV too narrow, and can close."], "caution": "Some of these results are doubtful; see the notes after them.", "values": {"sites": {"Ag": {"Vzz_1e21_V_per_m2": -21.7, "asymmetry": 0.29}, "C1": {"Vzz_1e21_V_per_m2": 3.14, "asymmetry": 0.07}, "C2": {"Vzz_1e21_V_per_m2": 1.95, "asymmetry": 0.29}, "C3": {"Vzz_1e21_V_per_m2": 2.91, "asymmetry": 0.13}, "C4": {"Vzz_1e21_V_per_m2": 2.28, "asymmetry": 0.36}, "C5": {"Vzz_1e21_V_per_m2": 2.15, "asymmetry": 0.2}, "C6": {"Vzz_1e21_V_per_m2": -3.52, "asymmetry": 0.07}, "C7": {"Vzz_1e21_V_per_m2": -1.28, "asymmetry": 0.97}, "C8": {"Vzz_1e21_V_per_m2": 2.52, "asymmetry": 0.38}, "C9": {"Vzz_1e21_V_per_m2": 3.91, "asymmetry": 0.44}, "O1": {"Vzz_1e21_V_per_m2": 9.86, "asymmetry": 0.82, "isotope": "17O", "quadrupole_coupling_size_MHz": 6.1, "highest_NQR_line_MHz": 1.66}, "O2": {"Vzz_1e21_V_per_m2": 14.9, "asymmetry": 0.63, "isotope": "17O", "quadrupole_coupling_size_MHz": 9.22, "highest_NQR_line_MHz": 2.6}, "O3": {"Vzz_1e21_V_per_m2": -13.1, "asymmetry": 0.47, "isotope": "17O", "quadrupole_coupling_size_MHz": 8.12, "highest_NQR_line_MHz": 2.34}, "N": {"Vzz_1e21_V_per_m2": -5.78, "asymmetry": 0.44, "Vzz_axis": "at 70° to the line to its nearest atom, an H", "isotope": "14N", "quadrupole_coupling_size_MHz": 2.86, "highest_NQR_line_MHz": 2.46}, "H1": {"Vzz_1e21_V_per_m2": 2.82, "asymmetry": 0.06, "isotope": "2H", "quadrupole_coupling_size_MHz": 0.195, "highest_NQR_line_MHz": 0.149}, "H2": {"Vzz_1e21_V_per_m2": 2.81, "asymmetry": 0.08, "isotope": "2H", "quadrupole_coupling_size_MHz": 0.194, "highest_NQR_line_MHz": 0.149}, "H3": {"Vzz_1e21_V_per_m2": 2.82, "asymmetry": 0.07, "isotope": "2H", "quadrupole_coupling_size_MHz": 0.195, "highest_NQR_line_MHz": 0.15}, "H4": {"Vzz_1e21_V_per_m2": 3.49, "asymmetry": 0.11, "isotope": "2H", "quadrupole_coupling_size_MHz": 0.241, "highest_NQR_line_MHz": 0.188}, "H5": {"Vzz_1e21_V_per_m2": 3.02, "asymmetry": 0.12, "isotope": "2H", "quadrupole_coupling_size_MHz": 0.209, "highest_NQR_line_MHz": 0.163}, "H6": {"Vzz_1e21_V_per_m2": 2.71, "asymmetry": 0.04, "isotope": "2H", "quadrupole_coupling_size_MHz": 0.187, "highest_NQR_line_MHz": 0.142}, "H7": {"Vzz_1e21_V_per_m2": 2.83, "asymmetry": 0.07, "isotope": "2H", "quadrupole_coupling_size_MHz": 0.195, "highest_NQR_line_MHz": 0.15}, "H8": {"Vzz_1e21_V_per_m2": 2.57, "asymmetry": 0.05, "isotope": "2H", "quadrupole_coupling_size_MHz": 0.178, "highest_NQR_line_MHz": 0.136}, "H9": {"Vzz_1e21_V_per_m2": 2.64, "asymmetry": 0.03, "isotope": "2H", "quadrupole_coupling_size_MHz": 0.182, "highest_NQR_line_MHz": 0.138}, "H10": {"Vzz_1e21_V_per_m2": 3.27, "asymmetry": 0.15, "isotope": "2H", "quadrupole_coupling_size_MHz": 0.226, "highest_NQR_line_MHz": 0.177}}}, "structure": {"cell": {"a": 7.269, "b": 7.122, "c": 8.883, "beta": 100.73}, "sites": [["Ag", "2a", 0.0484, 0.0006, 0.1224], ["C", "2a", 0.0482, 0.8106, 0.4047], ["C", "2a", 0.0808, 0.4837, 0.2415], ["C", "2a", 0.0921, 0.0711, 0.7686], ["C", "2a", 0.1122, 0.2359, 0.6883], ["C", "2a", 0.2219, 0.7235, 0.4176], ["C", "2a", 0.2392, 0.5596, 0.335], ["C", "2a", 0.3004, 0.3284, 0.7041], ["C", "2a", 0.3576, 0.4417, 0.8531], ["C", "2a", 0.4419, 0.0088, 0.1398], ["O", "2a", 0.3151, 0.8871, 0.0954], ["O", "2a", 0.41, 0.4791, 0.3503], ["O", "2a", 0.4108, 0.1722, 0.1786], ["N", "2a", 0.2272, 0.5984, 0.8589], ["H", "2a", 0.0367, 0.9379, 0.4696], ["H", "2a", 0.0948, 0.3544, 0.1793], ["H", "2a", 0.2146, 0.01, 0.8406], ["H", "2a", 0.2233, 0.6793, 0.7637], ["H", "2a", 0.2772, 0.6843, 0.95], ["H", "2a", 0.303, 0.4231, 0.6077], ["H", "2a", 0.3456, 0.7841, 0.4882], ["H", "2a", 0.3552, 0.3509, 0.952], ["H", "2a", 0.4077, 0.2218, 0.7016], ["H", "2a", 0.4047, 0.3649, 0.2876]], "relaxed_in": "r²SCAN+rVV10", "starting_structure": "a measured one from the Crystallography Open Database"}, "ground_state": {"method": "r²SCAN+rVV10", "program": "dft", "energy_above_hull_meV_per_atom": 184, "magnetic_order": "none"}, "notes_on_the_results": {"notes": ["By Löwdin's projections, N's p orbital along the axis of Vzz holds 1.65 electrons, and the two across it 1.29 each on average. These counts move charge from anions to cations, so they compare only between sites with like neighbours, and to about 0.03 electron. In our tests such counts followed large changes of a gradient, but not always those of about 10%.", "Where the asymmetry is near 1, Vzz's sign and axis say little."]}, "run_times": {"this_property": ["r²SCAN+rVV10 single point with electric field gradients (48 atoms, 90 k-points): 25 s on 16 vCPUs (AMD EPYC).", "r²SCAN+rVV10 single point (48 atoms, 90 k-points): 37 s on 16 vCPUs (AMD EPYC).", "Together these used 17 vCPU-minutes."]}}